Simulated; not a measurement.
{"formula": "Na3Fe2Br8", "space_group": "C2/m", "property": "magnetic ordering temperature, exchange couplings and magnons", "method": {"name": "r²SCAN linear response, with a classical Monte Carlo", "program": "The DFT code and UppASD 6.0.2", "known_error": "For each of ten metals of 3d elements in our tests, it gave too high an ordering temperature, by a factor of up to two, and for SrFeO₃ by four."}, "notes": ["These values belong to the calculated collinear order, which may well not be the real one, and another order would have others.", "The spins are turned slightly, with all the electrons free to relax, and the energy is mapped on E = −Σ J e·e over pairs of unit vectors, so a positive J favours parallel spins.", "The response is on a k-mesh of 252 points, with 142 empty bands and a smearing of 0.1 eV.", "The response leaves out the U with which the crystal was relaxed.", "The model leaves out anisotropy, which can hold a collinear order against a small gain.", "The Curie–Weiss temperature is much rougher than an ordering temperature, and can have the wrong sign where couplings compete.", "A coupling's neighbours are the number of such pairs that an atom of its first site has, on average.", "An element's sites are numbered as they come in the structure.", "The remaining notes are on the crystal's structure and ground state.", "r²SCAN+U+rVV10 can choose the wrong magnetic order, or give one to a crystal that really has none."], "caution": "Some of these results are doubtful; see the notes after them.", "values": {"curie_temperature_K": null, "mean_field_temperature_K": null, "curie_weiss_temperature_K": 5.8, "model_keeps_the_order": false, "magnon_bandwidth_meV": null, "mean_spins_with_what_they_induce_μB": {"Fe": 4.49}, "chief_couplings": [{"pair": "Fe–Fe", "distance_Å": 4.71, "neighbours": 1, "J_meV": 2.31}, {"pair": "Fe–Fe", "distance_Å": 5.12, "neighbours": 2, "J_meV": 0.68}, {"pair": "Fe–Fe", "distance_Å": 6.46, "neighbours": 2, "J_meV": 0.73}, {"pair": "Fe–Fe", "distance_Å": 8.01, "neighbours": 4, "J_meV": -0.41}, {"pair": "Fe–Fe", "distance_Å": 8.31, "neighbours": 2, "J_meV": -0.33}, {"pair": "Fe–Fe", "distance_Å": 8.36, "neighbours": 1, "J_meV": -1.05}, {"pair": "Fe–Fe", "distance_Å": 8.54, "neighbours": 1, "J_meV": -0.41}, {"pair": "Fe–Fe", "distance_Å": 8.54, "neighbours": 1, "J_meV": 0.0}]}, "structure": {"cell": {"a": 13.702, "b": 8.311, "c": 7.123, "beta": 111.11}, "sites": [["Na", "2a", 0, 0, 0], ["Na", "4h", 0, 0.2681, 0.5], ["Fe", "4i", 0.3157, 0, 0.8721], ["Br", "4i", 0.1235, 0, 0.7382], ["Br", "4i", 0.3608, 0, 0.2304], ["Br", "8j", 0.1283, 0.2617, 0.2497]], "relaxed_in": "r²SCAN+U+rVV10 (U = 2.5 eV on Fe)", "starting_structure": "a calculated one from the Alexandria database"}, "ground_state": {"method": "r²SCAN+U+rVV10", "program": "dft", "energy_above_hull_meV_per_atom": 66, "magnetic_order": "ferromagnetic", "kind_of_order_is_decided_in_this_method": false}, "notes_on_the_results": {"notes": ["An oxide or a halide without a gap is often a false metal, whose couplings can be far from the real crystal's.", "In this calculation it is a metal. The moments on Br2 (0.10 μB) and Br3 (0.10 μB) count as induced, and not as spins.", "All of one atom's couplings add up to: Fe +1.49 meV. The model fades them out between 7 and 14 Å, and each sum is of the faded ones, though the chief couplings are given whole. Couplings that aren't listed change these sums markedly.", "Cooled in UppASD, the model ends in a spiral with a period of about 11 Å, 1.8 meV per spin below this order. That gain is 70.5% of the cooled state's energy. In that state the Fe–Fe pairs at 5.12 Å that are parallel in this order have a mean cosine of −0.71, and the Fe–Fe pairs at 8.01 Å that are parallel in this order have a mean cosine of −0.71.", "In a classical Monte Carlo (UppASD) the cooled state orders at 10 K, against 19 K in mean field. Since that state isn't the collinear order that was calculated, neither of its temperatures is given as a value. Couplings from small turns may not hold so far from the calculated order, so they suggest only that turning some spins would lower it.", "The remaining notes are on the crystal's structure and ground state.", "The magnetic order is undecided, since the lowest states are too close to rank with confidence.", "The crystal comes out as a metal with its U, which suits insulators: a U favours moments, and an order of charges or orbitals that would open a gap can be missed."]}, "run_times": {"this_property": ["r²SCAN single point (13 atoms, 48 k-points, spin-polarised, light settings): 45 s on 4 vCPUs (Intel Xeon).", "r²SCAN single point with exchange couplings (13 atoms, 252 k-points, spin-polarised): 24 min on 16 vCPUs (Intel Xeon).", "UppASD, classical Heisenberg Monte Carlo temperature scan with the model's ground state (2 spins and 56 couplings per cell, supercells of some thousands of spins): 29 s on 16 vCPUs (AMD EPYC).", "Together these used 6.6 vCPU-hours."]}}